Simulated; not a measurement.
{"material": "amorphous Al₀.₅Si₀.₅O₁.₀₇N₀.₄₆ on Ga₂AsP", "family": "amorphous insulators on silicon, germanium and other cubic channels", "design": {"channel": "Ga2AsP", "host": "Si", "guest": "Al", "share": 0.5, "nitrogen": 0.3}, "what": "one periodic stack of amorphous Al₀.₅Si₀.₅O₁.₀₇N₀.₄₆ and Ga₂AsP(001), with two interfaces", "formula": "Al30Ga48As20N30O72P20Si30", "method": "A stack is periodic, with two abrupt interfaces on Ga₂AsP(001), and has no native oxide, interlayer, hydrogen or fixed charge. Both of the channel's faces end in Ga. The insulator has just enough extra anions to take the electrons of the faces' cut bonds. The channel is an unstrained, ordered cell of eight atoms, and not a random alloy. The insulator was melted and quenched between the faces by the learned potential PET-MAD, with every mass set to 25 u, under restraints that keep the channel whole, its back bonds free of anions, the anions apart and the film unpolarised. Then r²SCAN relaxed it for up to about eight steps at one k-point, with the channel's inner planes held, and lined up the two sides by the potentials at their atoms. The insulator's edges are medians over 6 cells of the glass alone, which PET-MAD quenched and r²SCAN relaxed. They are from PBE0 with 1/ε∞ of exact exchange, in one snapshot of PET-MAD's zero-point and 300 K vibrations. The channel's edges are HSE06's at r²SCAN's lattice, with the valence edge raised as spin–orbit coupling raises r²SCAN's. The code is our DFT code, but for the channel's lattice and spin–orbit shift and the glass's ε∞, which are VASP's.", "check_against_measurements": {"summary": "This method failed its check, against internal photoemission from one group on 12 channels and photoemission from seven groups on silicon. Between channels, a change in the insulator's conduction edge over the channel's valence edge was 0.68 eV off (root mean square), where 0.5 was allowed and predicting no change gives 0.70. A change of insulator was 0.69 eV off for electrons, against 0.64, and 0.87 for holes, against 0.92. Without silica, both were about twice as far off as predicting no change. Against internal photoemission, the conduction edges of insulators other than silica lay 0.5 eV too low on silicon, on average, and 0.5 eV too high on germanium. Barriers for holes were 0.7 eV too high on average, and Al₂O₃'s and HfO₂'s on silicon 0.9 to 2.3 eV too high. Nine of the alloy channels weren't compared, SiGe among them. The channel's gap, which the barrier for electrons subtracts, is unchecked, as are the density, the permittivity and the bonds.", "properties": {}}, "caveats": ["The potential feels no long-range field, and it sets where the ions near the interface end up, and so the interface's dipole. Melting eight pairs again in r²SCAN moved their mean barriers by up to 0.7 eV, and the standard errors leave that out.", "A stack has a gap if r²SCAN gives it over 0.3 eV at its one k-point. The others are averaged in, and the mean is unsound if they are the majority.", "By our own rule, a cell is partly crystallised if its cations' strongest Bragg peak is over half a perfect crystal's. Glassy ones have 0.15 to 0.4 of it, and some lie between.", "The hybrid's gaps of these glasses can miss those of real films by about 2 eV either way. Silica's is 9.9 eV against a measured 8.9 (Afanas'ev and Stesmans, 2000)."], "this_stack": {"electron_barrier_ev": 2.004, "hole_barrier_ev": 2.597, "r2scan_gap_at_one_k_point_ev": 1.855}, "mean_of_all_stacks": {"electron_barrier_ev": 2.477, "hole_barrier_ev": 2.123, "percent_with_a_gap": 90.0}, "partly_crystallised": false, "strongest_bragg_peak_of_the_cations": 0.197, "mean_atom_of_the_channel_faces": {"bonds_to_insulator_anions": 1.938, "bonds_to_insulator_cations": 0.25, "bonds_along_the_face": 0.0, "share_with_under_four_bonds": 0.062}, "largest_force_left_ev_angstrom": 0.048, "quench_ps": 13.8, "structure_from_learned_potential": {"lattice_angstrom": [[11.115, 0.0, 0.0], [0.0, 11.115, 0.0], [0.0, 0.0, 32.813]], "sites_fractional": [["Ga", 0.979, 0.9564, 0.4276], ["Ga", 0.2598, 0.2626, 0.4182], ["Ga", 0.9902, 0.5017, 0.425], ["Ga", 0.2657, 0.771, 0.4204], ["Ga", 0.4998, 0.9936, 0.4112], ["Ga", 0.7647, 0.289, 0.4286], ["Ga", 0.4888, 0.4881, 0.4316], ["Ga", 0.76, 0.7897, 0.4181], ["P", 0.122, 0.3825, 0.3839], ["As", 0.3728, 0.1291, 0.376], ["P", 0.1254, 0.8785, 0.38], ["As", 0.3782, 0.6195, 0.3832], ["P", 0.6269, 0.3865, 0.3848], ["As", 0.8769, 0.1281, 0.3889], ["P", 0.6305, 0.88, 0.3703], ["As", 0.8766, 0.6342, 0.3815], ["Ga", 0.0006, 0.2463, 0.3411], ["Ga", 0.2416, 0.999, 0.3368], ["Ga", 0.0094, 0.7511, 0.3383], ["Ga", 0.2475, 0.5051, 0.3393], ["Ga", 0.5128, 0.2569, 0.339], ["Ga", 0.7539, 0.0137, 0.3376], ["Ga", 0.5038, 0.7444, 0.3378], ["Ga", 0.7485, 0.5043, 0.3396], ["P", 0.125, 0.125, 0.2964], ["As", 0.375, 0.375, 0.2964], ["P", 0.125, 0.625, 0.2964], ["As", 0.375, 0.875, 0.2964], ["P", 0.625, 0.125, 0.2964], ["As", 0.875, 0.375, 0.2964], ["P", 0.625, 0.625, 0.2964], ["As", 0.875, 0.875, 0.2964], ["Ga", 0.0044, 0.0, 0.2541], ["Ga", 0.2456, 0.25, 0.2541], ["Ga", 0.0044, 0.5, 0.2541], ["Ga", 0.2456, 0.75, 0.2541], ["Ga", 0.5044, 0.0, 0.2541], ["Ga", 0.7456, 0.25, 0.2541], ["Ga", 0.5044, 0.5, 0.2541], ["Ga", 0.7456, 0.75, 0.2541], ["P", 0.125, 0.375, 0.2117], ["As", 0.375, 0.125, 0.2117], ["P", 0.125, 0.875, 0.2117], ["As", 0.375, 0.625, 0.2117], ["P", 0.625, 0.375, 0.2117], ["As", 0.875, 0.125, 0.2117], ["P", 0.625, 0.875, 0.2117], ["As", 0.875, 0.625, 0.2117], ["Ga", 0.0044, 0.25, 0.1694], ["Ga", 0.2456, 0.0, 0.1694], ["Ga", 0.0044, 0.75, 0.1694], ["Ga", 0.2456, 0.5, 0.1694], ["Ga", 0.5044, 0.25, 0.1694], ["Ga", 0.7456, 0.0, 0.1694], ["Ga", 0.5044, 0.75, 0.1694], ["Ga", 0.7456, 0.5, 0.1694], ["P", 0.125, 0.125, 0.127], ["As", 0.375, 0.375, 0.127], ["P", 0.125, 0.625, 0.127], ["As", 0.375, 0.875, 0.127], ["P", 0.625, 0.125, 0.127], ["As", 0.875, 0.375, 0.127], ["P", 0.625, 0.625, 0.127], ["As", 0.875, 0.875, 0.127], ["Ga", 0.0064, 0.0034, 0.0852], ["Ga", 0.2511, 0.2466, 0.0827], ["Ga", 0.0059, 0.5053, 0.0835], ["Ga", 0.2483, 0.7449, 0.0861], ["Ga", 0.51, 0.9988, 0.0806], ["Ga", 0.7459, 0.2506, 0.0864], ["Ga", 0.5019, 0.5048, 0.0844], ["Ga", 0.7397, 0.7558, 0.0817], ["P", 0.1193, 0.3673, 0.0437], ["As", 0.4013, 0.1391, 0.0362], ["P", 0.1476, 0.8845, 0.045], ["As", 0.3693, 0.6251, 0.0414], ["P", 0.6433, 0.3948, 0.045], ["As", 0.8627, 0.1165, 0.0446], ["P", 0.6246, 0.8751, 0.0317], ["As", 0.8888, 0.6548, 0.0397], ["Ga", 0.963, 0.2688, 0.0066], ["Ga", 0.2812, 0.9918, 0.0003], ["Ga", 0.9911, 0.8305, 0.0025], ["Ga", 0.2416, 0.4862, 0.0024], ["Ga", 0.5616, 0.2642, 0.9976], ["Ga", 0.7719, 0.9969, 0.9865], ["Ga", 0.4815, 0.7472, 0.9916], ["Ga", 0.7895, 0.4975, 0.0021], ["N", 0.2445, 0.2059, 0.4732], ["Si", 0.3957, 0.895, 0.9148], ["O", 0.4482, 0.1382, 0.8346], ["Al", 0.9371, 0.338, 0.9285], ["O", 0.9899, 0.1961, 0.95], ["Si", 0.4911, 0.6131, 0.7861], ["O", 0.1744, 0.6215, 0.8978], ["N", 0.0166, 0.9583, 0.6497], ["O", 0.2497, 0.3623, 0.6344], ["O", 0.6617, 0.9402, 0.8368], ["O", 0.4675, 0.3588, 0.627], ["O", 0.577, 0.2544, 0.7475], ["N", 0.8568, 0.3907, 0.5379], ["O", 0.7704, 0.5054, 0.8353], ["Si", 0.73, 0.9733, 0.7308], ["O", 0.8651, 0.4186, 0.4551], ["Al", 0.4718, 0.3699, 0.7495], ["Al", 0.5966, 0.863, 0.5574], ["O", 0.6334, 0.1565, 0.8841], ["O", 0.3767, 0.8816, 0.965], ["Si", 0.5122, 0.1651, 0.5533], ["Al", 0.5352, 0.8368, 0.4654], ["N", 0.3855, 0.6341, 0.6346], ["N", 0.2583, 0.8556, 0.6626], ["Si", 0.8654, 0.4431, 0.5882], ["O", 0.8506, 0.333, 0.7403], ["Si", 0.0671, 0.0941, 0.6691], ["Si", 0.261, 0.7015, 0.6542], ["Si", 0.1986, 0.071, 0.4857], ["O", 0.4809, 0.9067, 0.7887], ["Si", 0.1348, 0.8813, 0.6332], ["N", 0.4782, 0.6345, 0.9482], ["N", 0.5971, 0.9855, 0.4568], ["O", 0.8079, 0.9911, 0.8893], ["N", 0.2036, 0.1828, 0.8399], ["O", 0.9419, 0.6704, 0.9345], ["Si", 0.9821, 0.288, 0.7277], ["Si", 0.0422, 0.0558, 0.9461], ["Si", 0.616, 0.8458, 0.8009], ["O", 0.3275, 0.1125, 0.7705], ["Al", 0.731, 0.2371, 0.7609], ["N", 0.0565, 0.228, 0.7712], ["O", 0.0785, 0.0289, 0.4651], ["Si", 0.7964, 0.7025, 0.9276], ["Al", 0.3561, 0.8247, 0.7626], ["O", 0.8975, 0.0674, 0.8281], ["Al", 0.6741, 0.2576, 0.9234], ["N", 0.7955, 0.6262, 0.5041], ["O", 0.7389, 0.8282, 0.9459], ["O", 0.1393, 0.5994, 0.976], ["N", 0.1686, 0.4249, 0.8357], ["O", 0.2045, 0.5927, 0.6801], ["O", 0.0098, 0.8409, 0.835], ["O", 0.915, 0.5827, 0.5812], ["O", 0.723, 0.5826, 0.9499], ["O", 0.3484, 0.3766, 0.5265], ["O", 0.2015, 0.5153, 0.7641], ["Al", 0.1694, 0.0987, 0.7547], ["O", 0.6267, 0.7187, 0.443], ["O", 0.709, 0.8603, 0.7632], ["O", 0.6263, 0.7306, 0.5955], ["Si", 0.1835, 0.467, 0.8852], ["O", 0.8022, 0.3207, 0.8986], ["Si", 0.1274, 0.6554, 0.5023], ["N", 0.3306, 0.4602, 0.9015], ["O", 0.5904, 0.5435, 0.8823], ["Si", 0.0939, 0.2895, 0.8236], ["O", 0.3974, 0.862, 0.4387], ["Si", 0.199, 0.0473, 0.8689], ["Al", 0.0917, 0.3309, 0.643], ["Si", 0.8353, 0.0005, 0.5574], ["O", 0.7812, 0.9198, 0.6885], ["N", 0.5976, 0.6949, 0.8143], ["Al", 0.2113, 0.4738, 0.7153], ["Al", 0.3906, 0.5292, 0.5236], ["N", 0.0571, 0.4428, 0.9144], ["O", 0.9665, 0.3827, 0.6167], ["O", 0.1605, 0.7161, 0.4595], ["Al", 0.3359, 0.9632, 0.5689], ["O", 0.412, 0.2213, 0.9172], ["Al", 0.3691, 0.4663, 0.6517], ["Si", 0.368, 0.2841, 0.4903], ["N", 0.1838, 0.0707, 0.7008], ["O", 0.3653, 0.4213, 0.7047], ["O", 0.3262, 0.018, 0.8964], ["Si", 0.3386, 0.2038, 0.8122], ["Al", 0.4786, 0.1104, 0.8862], ["Al", 0.6342, 0.6396, 0.491], ["O", 0.4831, 0.5621, 0.569], ["Si", 0.0661, 0.5864, 0.9337], ["O", 0.9657, 0.3063, 0.8442], ["O", 0.5324, 0.9473, 0.9049], ["O", 0.3917, 0.3477, 0.4448], ["O", 0.772, 0.8733, 0.5395], ["Al", 0.7407, 0.0924, 0.8477], ["O", 0.3766, 0.5711, 0.8163], ["Al", 0.6472, 0.0881, 0.4928], ["Si", 0.4725, 0.6957, 0.5958], ["O", 0.1153, 0.1787, 0.6318], ["Al", 0.9984, 0.7104, 0.5876], ["N", 0.8134, 0.0869, 0.7531], ["O", 0.0233, 0.5443, 0.4873], ["Al", 0.87, 0.7798, 0.5042], ["Si", 0.9411, 0.0775, 0.7806], ["Si", 0.8771, 0.4971, 0.5003], ["Si", 0.6838, 0.6145, 0.8506], ["Al", 0.3502, 0.6279, 0.9098], ["Si", 0.5856, 0.5372, 0.9322], ["Al", 0.3523, 0.2271, 0.6276], ["N", 0.9391, 0.9588, 0.9699], ["O", 0.1715, 0.059, 0.9678], ["O", 0.7822, 0.1095, 0.5282], ["N", 0.0381, 0.7574, 0.5329], ["N", 0.2501, 0.9783, 0.5198], ["Al", 0.6886, 0.8826, 0.8926], ["Si", 0.118, 0.881, 0.8047], ["Al", 0.7472, 0.2707, 0.5297], ["N", 0.8762, 0.3823, 0.9775], ["Si", 0.2795, 0.4673, 0.8023], ["O", 0.1229, 0.7324, 0.6217], ["Si", 0.3045, 0.9931, 0.6845], ["O", 0.6731, 0.1609, 0.9679], ["Si", 0.4023, 0.3581, 0.9327], ["N", 0.562, 0.382, 0.9422], ["O", 0.5479, 0.4974, 0.7648], ["N", 0.8754, 0.8519, 0.454], ["Al", 0.763, 0.6489, 0.6027], ["N", 0.3544, 0.3384, 0.7893], ["N", 0.5095, 0.5373, 0.4846], ["N", 0.4379, 0.8383, 0.5794], ["O", 0.3897, 0.1364, 0.5803], ["N", 0.06, 0.9887, 0.7731], ["O", 0.9698, 0.1798, 0.693], ["O", 0.4331, 0.6971, 0.7511], ["O", 0.3602, 0.7757, 0.8915], ["O", 0.3788, 0.9411, 0.7234], ["O", 0.2085, 0.8016, 0.7768], ["O", 0.1859, 0.933, 0.5895], ["N", 0.611, 0.2763, 0.5627], ["Al", 0.949, 0.9575, 0.8654], ["O", 0.5984, 0.0318, 0.7255], ["N", 0.0701, 0.0264, 0.8955], ["O", 0.74, 0.2392, 0.8168], ["Al", 0.1063, 0.9154, 0.5405], ["O", 0.2465, 0.6044, 0.5243], ["O", 0.2183, 0.9457, 0.8344], ["Al", 0.5816, 0.4139, 0.5927], ["O", 0.7937, 0.0068, 0.604], ["O", 0.3737, 0.0915, 0.6558], ["Al", 0.856, 0.9173, 0.6432], ["O", 0.0827, 0.3752, 0.6996], ["O", 0.6964, 0.24, 0.4777], ["O", 0.5683, 0.7749, 0.5134], ["O", 0.976, 0.9943, 0.5488], ["Al", 0.4723, 0.0404, 0.7551], ["O", 0.869, 0.77, 0.6163], ["N", 0.7488, 0.7252, 0.8793], ["O", 0.4703, 0.1852, 0.5046], ["N", 0.7252, 0.4873, 0.6062], ["O", 0.5728, 0.0295, 0.5441], ["Al", 0.8149, 0.357, 0.8445], ["O", 0.3391, 0.3722, 0.9773]]}, "structure_after_r2scan": {"lattice_angstrom": [[11.115, 0.0, 0.0], [0.0, 11.115, 0.0], [0.0, 0.0, 32.813]], "sites_fractional": [["Ga", 0.972, 0.9459, 0.4295], ["Ga", 0.2495, 0.2534, 0.4184], ["Ga", 0.9834, 0.4922, 0.4248], ["Ga", 0.2585, 0.7616, 0.4211], ["Ga", 0.4946, 0.9845, 0.4129], ["Ga", 0.7592, 0.2754, 0.4292], ["Ga", 0.4813, 0.4747, 0.4321], ["Ga", 0.7501, 0.784, 0.4191], ["P", 0.1169, 0.3771, 0.3836], ["As", 0.3698, 0.1233, 0.3775], ["P", 0.1209, 0.874, 0.3812], ["As", 0.3745, 0.6126, 0.384], ["P", 0.6229, 0.3782, 0.3857], ["As", 0.8748, 0.1207, 0.3897], ["P", 0.6253, 0.8761, 0.3702], ["As", 0.8717, 0.6298, 0.3825], ["Ga", 0.9972, 0.2422, 0.3408], ["Ga", 0.2384, 0.9955, 0.3374], ["Ga", 0.0055, 0.7468, 0.3388], ["Ga", 0.2439, 0.5012, 0.3392], ["Ga", 0.5089, 0.2523, 0.3393], ["Ga", 0.751, 0.0101, 0.3378], ["Ga", 0.4992, 0.7394, 0.3378], ["Ga", 0.7444, 0.5001, 0.3401], ["P", 0.125, 0.125, 0.2964], ["As", 0.375, 0.375, 0.2964], ["P", 0.125, 0.625, 0.2964], ["As", 0.375, 0.875, 0.2964], ["P", 0.625, 0.125, 0.2964], ["As", 0.875, 0.375, 0.2964], ["P", 0.625, 0.625, 0.2964], ["As", 0.875, 0.875, 0.2964], ["Ga", 0.0044, 0.0, 0.2541], ["Ga", 0.2456, 0.25, 0.2541], ["Ga", 0.0044, 0.5, 0.2541], ["Ga", 0.2456, 0.75, 0.2541], ["Ga", 0.5044, 0.0, 0.2541], ["Ga", 0.7456, 0.25, 0.2541], ["Ga", 0.5044, 0.5, 0.2541], ["Ga", 0.7456, 0.75, 0.2541], ["P", 0.125, 0.375, 0.2117], ["As", 0.375, 0.125, 0.2117], ["P", 0.125, 0.875, 0.2117], ["As", 0.375, 0.625, 0.2117], ["P", 0.625, 0.375, 0.2117], ["As", 0.875, 0.125, 0.2117], ["P", 0.625, 0.875, 0.2117], ["As", 0.875, 0.625, 0.2117], ["Ga", 0.0044, 0.25, 0.1694], ["Ga", 0.2456, 0.0, 0.1694], ["Ga", 0.0044, 0.75, 0.1694], ["Ga", 0.2456, 0.5, 0.1694], ["Ga", 0.5044, 0.25, 0.1694], ["Ga", 0.7456, 0.0, 0.1694], ["Ga", 0.5044, 0.75, 0.1694], ["Ga", 0.7456, 0.5, 0.1694], ["P", 0.125, 0.125, 0.127], ["As", 0.375, 0.375, 0.127], ["P", 0.125, 0.625, 0.127], ["As", 0.375, 0.875, 0.127], ["P", 0.625, 0.125, 0.127], ["As", 0.875, 0.375, 0.127], ["P", 0.625, 0.625, 0.127], ["As", 0.875, 0.875, 0.127], ["Ga", 0.0074, 0.0013, 0.0857], ["Ga", 0.2511, 0.2446, 0.083], ["Ga", 0.004, 0.5057, 0.0837], ["Ga", 0.2471, 0.7442, 0.0862], ["Ga", 0.5094, 0.9974, 0.0805], ["Ga", 0.7433, 0.2522, 0.0868], ["Ga", 0.5006, 0.5052, 0.0848], ["Ga", 0.738, 0.7557, 0.0815], ["P", 0.1161, 0.364, 0.0452], ["As", 0.3941, 0.1334, 0.0365], ["P", 0.139, 0.8778, 0.0452], ["As", 0.3643, 0.6194, 0.0418], ["P", 0.6361, 0.3904, 0.0453], ["As", 0.8634, 0.1181, 0.0468], ["P", 0.6204, 0.8718, 0.0319], ["As", 0.8822, 0.6473, 0.0394], ["Ga", 0.9635, 0.2656, 0.0073], ["Ga", 0.2709, 0.9849, 0.0013], ["Ga", 0.9775, 0.8214, 0.0038], ["Ga", 0.2362, 0.4794, 0.0029], ["Ga", 0.5487, 0.2602, 0.9986], ["Ga", 0.7627, 0.0062, 0.992], ["Ga", 0.474, 0.738, 0.9914], ["Ga", 0.7807, 0.4884, 0.0025], ["N", 0.2306, 0.1926, 0.4731], ["Si", 0.3827, 0.8793, 0.9164], ["O", 0.4321, 0.1231, 0.8375], ["Al", 0.9232, 0.3248, 0.9292], ["O", 0.9766, 0.1848, 0.951], ["Si", 0.4763, 0.5905, 0.7853], ["O", 0.1626, 0.6031, 0.8979], ["N", 0.0083, 0.9294, 0.6514], ["O", 0.2396, 0.3328, 0.6351], ["O", 0.6506, 0.9166, 0.8384], ["O", 0.4589, 0.341, 0.6273], ["O", 0.5471, 0.2087, 0.7529], ["N", 0.8498, 0.3731, 0.5372], ["O", 0.7522, 0.4819, 0.8349], ["Si", 0.7222, 0.944, 0.7318], ["O", 0.8586, 0.4064, 0.4548], ["Al", 0.4513, 0.3409, 0.7509], ["Al", 0.5895, 0.8457, 0.5577], ["O", 0.6224, 0.1353, 0.8864], ["O", 0.366, 0.8705, 0.9669], ["Si", 0.5046, 0.1475, 0.5511], ["Al", 0.5272, 0.8207, 0.4659], ["N", 0.3799, 0.6136, 0.6352], ["N", 0.25, 0.8306, 0.6647], ["Si", 0.8574, 0.4231, 0.5877], ["O", 0.8302, 0.3015, 0.7405], ["Si", 0.0529, 0.0674, 0.67], ["Si", 0.254, 0.6772, 0.6546], ["Si", 0.1902, 0.0571, 0.4876], ["O", 0.4745, 0.8935, 0.7887], ["Si", 0.1281, 0.8566, 0.6345], ["N", 0.466, 0.6184, 0.9495], ["N", 0.5959, 0.9662, 0.4572], ["O", 0.7966, 0.9681, 0.8909], ["N", 0.1872, 0.1644, 0.8422], ["O", 0.93, 0.6504, 0.935], ["Si", 0.9641, 0.2591, 0.7282], ["Si", 0.0288, 0.0448, 0.9483], ["Si", 0.6036, 0.8244, 0.8018], ["O", 0.3132, 0.0911, 0.7724], ["Al", 0.7142, 0.2033, 0.7629], ["N", 0.0391, 0.2032, 0.7725], ["O", 0.0676, 0.007, 0.4707], ["Si", 0.7844, 0.6803, 0.9274], ["Al", 0.3514, 0.8117, 0.7631], ["O", 0.8882, 0.0473, 0.8305], ["Al", 0.6598, 0.2412, 0.9243], ["N", 0.7894, 0.6109, 0.5045], ["O", 0.7265, 0.8022, 0.9464], ["O", 0.1306, 0.5871, 0.9759], ["N", 0.1526, 0.4062, 0.8361], ["O", 0.202, 0.5594, 0.6781], ["O", 0.0014, 0.8199, 0.8373], ["O", 0.9106, 0.5612, 0.5815], ["O", 0.711, 0.5619, 0.9503], ["O", 0.3359, 0.3623, 0.5275], ["O", 0.1846, 0.4916, 0.763], ["Al", 0.1578, 0.0749, 0.7551], ["O", 0.6193, 0.704, 0.443], ["O", 0.699, 0.8333, 0.7646], ["O", 0.6195, 0.711, 0.5963], ["Si", 0.1708, 0.4493, 0.8854], ["O", 0.787, 0.3062, 0.9], ["Si", 0.1202, 0.6404, 0.5024], ["N", 0.318, 0.4424, 0.9024], ["O", 0.5761, 0.5239, 0.8833], ["Si", 0.0781, 0.2694, 0.8247], ["O", 0.3897, 0.8526, 0.4403], ["Si", 0.185, 0.0297, 0.8714], ["Al", 0.08, 0.3041, 0.6422], ["Si", 0.8295, 0.981, 0.5608], ["O", 0.7793, 0.8888, 0.6909], ["N", 0.5814, 0.6724, 0.8146], ["Al", 0.1966, 0.4429, 0.7149], ["Al", 0.3831, 0.5131, 0.5239], ["N", 0.0462, 0.4254, 0.9152], ["O", 0.9559, 0.3594, 0.6165], ["O", 0.1521, 0.7011, 0.4594], ["Al", 0.3303, 0.9457, 0.5704], ["O", 0.4025, 0.2025, 0.9206], ["Al", 0.3549, 0.4451, 0.6523], ["Si", 0.3542, 0.2708, 0.4908], ["N", 0.1721, 0.0474, 0.7011], ["O", 0.3518, 0.3901, 0.7053], ["O", 0.3128, 0.0026, 0.8991], ["Si", 0.3218, 0.1822, 0.8138], ["Al", 0.4662, 0.0927, 0.8882], ["Al", 0.628, 0.6237, 0.4908], ["O", 0.4761, 0.5439, 0.5693], ["Si", 0.0551, 0.5688, 0.9341], ["O", 0.9495, 0.2877, 0.845], ["O", 0.5199, 0.9284, 0.9063], ["O", 0.3789, 0.3379, 0.446], ["O", 0.7646, 0.8574, 0.5407], ["Al", 0.7293, 0.0675, 0.8498], ["O", 0.3603, 0.5499, 0.815], ["Al", 0.6596, 0.0602, 0.4933], ["Si", 0.4663, 0.6772, 0.5963], ["O", 0.0912, 0.1521, 0.6321], ["Al", 0.9914, 0.6899, 0.5877], ["N", 0.8004, 0.0578, 0.7564], ["O", 0.0169, 0.5293, 0.4881], ["Al", 0.8633, 0.7644, 0.5047], ["Si", 0.9311, 0.0545, 0.7828], ["Si", 0.8707, 0.4813, 0.5003], ["Si", 0.6689, 0.5932, 0.8507], ["Al", 0.3369, 0.6107, 0.9109], ["Si", 0.5725, 0.5204, 0.933], ["Al", 0.3528, 0.2074, 0.6277], ["N", 0.9241, 0.9525, 0.9735], ["O", 0.1574, 0.0545, 0.9708], ["O", 0.7822, 0.0918, 0.5312], ["N", 0.0316, 0.7407, 0.5334], ["N", 0.2433, 0.9673, 0.5225], ["Al", 0.6777, 0.8595, 0.8945], ["Si", 0.1103, 0.8605, 0.8069], ["Al", 0.7403, 0.2528, 0.5299], ["N", 0.8727, 0.3762, 0.979], ["Si", 0.2617, 0.447, 0.8018], ["O", 0.1156, 0.7072, 0.6228], ["Si", 0.2953, 0.9726, 0.6851], ["O", 0.6642, 0.1537, 0.9708], ["Si", 0.3894, 0.3414, 0.9338], ["N", 0.5492, 0.366, 0.944], ["O", 0.5293, 0.4699, 0.7647], ["N", 0.8654, 0.8439, 0.4559], ["Al", 0.7555, 0.628, 0.6022], ["N", 0.3349, 0.3163, 0.7904], ["N", 0.5036, 0.5206, 0.4855], ["N", 0.4329, 0.8209, 0.5805], ["O", 0.3876, 0.1158, 0.5811], ["N", 0.0503, 0.9663, 0.7752], ["O", 0.9539, 0.1465, 0.6958], ["O", 0.4234, 0.68, 0.751], ["O", 0.3446, 0.7594, 0.8942], ["O", 0.3721, 0.9284, 0.7242], ["O", 0.2056, 0.7852, 0.7794], ["O", 0.1816, 0.909, 0.5914], ["N", 0.6025, 0.2586, 0.5619], ["Al", 0.9387, 0.9357, 0.8675], ["O", 0.5932, 0.0034, 0.7234], ["N", 0.0577, 0.0064, 0.8986], ["O", 0.7244, 0.2141, 0.8184], ["Al", 0.1004, 0.8993, 0.5417], ["O", 0.2398, 0.5902, 0.5244], ["O", 0.2065, 0.9272, 0.8377], ["Al", 0.5727, 0.3959, 0.592], ["O", 0.7837, 0.9844, 0.6069], ["O", 0.3634, 0.0719, 0.6564], ["Al", 0.8481, 0.8903, 0.6446], ["O", 0.0657, 0.3461, 0.6997], ["O", 0.6964, 0.2151, 0.478], ["O", 0.5628, 0.7584, 0.5137], ["O", 0.9707, 0.9731, 0.5543], ["Al", 0.4701, 0.0358, 0.7538], ["O", 0.8616, 0.747, 0.6163], ["N", 0.7368, 0.702, 0.8791], ["O", 0.4533, 0.1701, 0.5045], ["N", 0.7175, 0.4676, 0.6054], ["O", 0.5692, 0.0131, 0.5426], ["Al", 0.7985, 0.3355, 0.8452], ["O", 0.3286, 0.3598, 0.9787]]}, "definitions": "The barrier for holes is the channel's valence edge less the insulator's, and that for electrons is the insulator's conduction edge less the channel's. By our own rule, the glass's valence edge passes over one filled level for every 20 anions, which in oxides usually puts it 0.2 to 0.7 eV under the highest, and with nitrogen can put it further. Its conduction edge passes over up to as many empty levels that are spread over fewer than ten atoms.", "run_times": ["r²SCAN and HSE06 on the channel's crystal in our DFT code (8 atoms): 49 s on 16 vCPUs (AMD EPYC).", "melt, quench and vibrations of the glass with PET-MAD, 6 runs (126 atoms): 1,967 to 2,327 s each on 4 vCPUs (Intel Xeon).", "r²SCAN relaxation of the glass in our DFT code, 6 runs (126 atoms): 115 to 253 s each on 16 vCPUs (AMD EPYC, Intel Xeon).", "levels of the glass in our DFT code, once with HSE06 and twice with dielectric-dependent PBE0, 6 runs (126 atoms): 173 to 290 s each on 16 vCPUs (AMD EPYC, Intel Xeon).", "melt and quench of the insulator on the channel with PET-MAD, 10 runs (250 atoms): 759 to 1,618 s each on 16 vCPUs (AMD EPYC, Intel Xeon).", "r²SCAN relaxation of the stack in our DFT code, 10 runs (250 atoms): 157 to 371 s each on 16 vCPUs (AMD EPYC, Intel Xeon)."]}